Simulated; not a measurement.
{"formula": "CdGaSbS", "space_group": "R3m", "property": "point defect", "of": {"defect": "Mg on Ga's site"}, "method": {"name": "HSE06 supercell at one k-point, with the atoms held where r²SCAN+rVV10 left them after a search in PBEsol, and corrected for its size", "program": "VASP 6.6.1, with our DFT code for the band gap and the permittivities, and pydefect 0.10.1 for the correction", "known_error": "Only two deep acceptors' levels were checked, which were 0.06 and 0.13 eV deeper than measured."}, "notes": ["Charges from +1 to −1 were calculated, in a supercell of 48 atoms whose images lie 11.2 Å apart. There, at one mean-value k-point, away from Γ, VASP relaxed eight defect structures with PBEsol, and then, with r²SCAN+rVV10, the best at each charge that the defect held. A relaxation stops, often at its first step in the second functional, once it is predicted to gain under 4 meV more in the first or 8 meV in the second, and that gain is counted. One that runs out of steps may have up to 50 meV left. The size correction (after Kumagai and Oba) uses a static permittivity of 11.7 to 12.4 by axis.", "Only the nearest neighbours are listed, so longer bonds may be left out.", "The remaining notes are on the crystal's structure and ground state.", "Without spin–orbit coupling, a narrow gap in r²SCAN+rVV10 of a compound of Sb, Te, Hg or Tl can be too wide as well as too narrow.", "With spin–orbit coupling a gap in r²SCAN+rVV10 is usually too narrow, so it needn't be nearer the real one than the gap without."], "caution": "Some of these results are doubtful; see the notes after them.", "structure": {"cell": {"a": 4.239, "c": 20.65}, "sites": [["Cd", "3a", 0, 0, 0], ["Ga", "3a", 0, 0, 0.489], ["Sb", "3a", 0, 0, 0.8655], ["S", "3a", 0, 0, 0.3762]], "relaxed_in": "r²SCAN+rVV10", "starting_structure": "a calculated one, made by putting other elements into a structure from the Materials Project or the Crystallography Open Database and relaxing it with the learned potential PET-OMat"}, "values": {"host_band_gap_eV": 0.91, "stable_charges": [0, -1], "transition_levels": [{"charges": "0/-1", "above_valence_band_eV": null, "below_conduction_band_eV": null}]}, "ground_state": {"method": "r²SCAN+rVV10", "program": "our DFT code", "energy_above_hull_meV_per_atom": 14, "magnetic_order": "none"}, "repeats": [{"of": "the study of a defect in HSE06", "report": ["Where the record gives no value, any figure that this repeat has for it isn't a value either.", "Our DFT code repeated one HSE06 run for each charge that counts, on the structure that was picked from VASP's runs, with its own PAW files. Counting from the valence-band top, it has (0/−1) at 0.07 eV (0.06 eV). VASP's values are in brackets. The gap, the step from the supercell's k-point to the true valence-band top and the permittivity weren't repeated. Our DFT code's orbitals weren't examined, so VASP's runs decide which states count.", "VASP finds no donor level, and the states that our DFT code repeated give none."], "run_times": {"this_calculation": ["Our DFT code, HSE06 single point, 3 runs (48 atoms, 1 k-point): from 32 s (charged cell) to 3.2 min (spin-polarised) on 16 vCPUs, summing to 4.3 min.", "pydefect, finite-size charge corrections: 2 s on 4 vCPUs (AMD EPYC).", "Our DFT code, r²SCAN+rVV10 single point with band energies (4 atoms, 196 k-points, bands at 26 k-points): 11 s on 4 vCPUs (Intel Xeon).", "Together these used 70 vCPU-minutes."]}}], "notes_on_the_results": {"notes": ["VASP then ran HSE06 on two of the defect's structures and on the perfect cell, with the atoms held. Those are the states that were stable in r²SCAN or might become so, and the hybrid hasn't tested any other charge. The valence-band top is the perfect cell's highest level, moved by r²SCAN's step from its k-point to the true top, and the gap of 0.9 eV is HSE06's by our DFT code. These values leave out spin–orbit coupling, which narrows the ground state's gap by 0.20 eV.", "A carrier is widely spread in the hybrid. In so small a cell its exchange with itself and the size correction then make its level too deep, so that isn't settled. In our tests such acceptors came out 0.15 to 0.35 eV deeper than measured.", "As the Fermi level rises through the gap, the defect's charge goes from 0 to −1. (0/−1) isn't settled, and came out 0.06 eV above the valence-band top and 0.85 eV below the conduction-band bottom. No positive state was found to be stable in the gap.", "Counting from the valence-band top, the study from r²SCAN+rVV10's energies, in the same gap, has (0/−1) shallow, about 0.029 eV from the valence-band top by a hydrogen-like model.", "At a charge of −1, it has 1 S at 2.35 Å and 3 Sb at 2.71 Å, where Ga had 1 S at 2.33 Å and 3 Sb at 2.60 Å, and lies 0.3 Å off the site. At a charge of 0, with one unpaired electron, it has 1 S at 2.34 Å and 3 Sb at 2.71 to 2.77 Å, where Ga had 1 S at 2.33 Å and 3 Sb at 2.60 Å, and lies 0.3 Å off the site.", "At a charge of 0 a carrier has a wide orbital, which in so small a cell gains up to 0.10 eV too much by exchange with itself, so it may be bound that much less."]}, "run_times": {"this_property": ["Our DFT code, r²SCAN single point, 2 runs (4 atoms): 6 s (108 k-points) and 8 s (392 k-points) on 4 vCPUs (AMD EPYC).", "Our DFT code, r²SCAN single point with band energies, 4 runs (4 atoms): from 5 s (196 k-points, bands at 4 k-points) to 13 s (242 k-points, bands at 150 k-points) on 4 vCPUs (AMD EPYC), summing to 32 s.", "Our DFT code, HSE06 single point with band energies (4 atoms, 196 k-points, bands at 1 k-point): 36 s on 16 vCPUs (AMD EPYC).", "Our DFT code, r²SCAN DFPT Γ-point phonons, permittivity and Born charges with their ground state (4 atoms, 392 k-points, further k-points of its own for the field's response): 1.7 min on 4 vCPUs (AMD EPYC).", "pydefect, finite-size charge corrections, 8 runs: 1 to 2 s each on 4 vCPUs (AMD EPYC), summing to 12 s.", "Its runs, timed or not, include those on the perfect crystal, and the semilocal search for the defect's structures."]}}